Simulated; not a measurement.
{"formula": "Rb2UCl6", "space_group": "P2_1/c", "property": "orbital make-up of the electronic states", "method": {"name": "r²SCAN+U (U = 1 eV on uranium), with Löwdin's projections of the states", "program": "dft", "known_error": "We haven't tested it with a U on an f shell, and without a U another choice of orbitals often changes a share by 10 to 60% of itself, and typically moves a centre by 0.1 eV, or by 0.3 for an early metal's d and 0.7 for a metal's p."}, "notes": ["The DFT code projects the states on free atoms' orbitals, made orthogonal by Löwdin's method, and our own script averages over energy, so counts and shares are approximate.", "A shell's centre is the mean energy of the middle 80% of its filled states, over all its element's atoms, and its marks are the means around their 10% and 90% points. Its count includes its share of the bonds, so a formally empty shell has one too.", "Energies are from the valence-band top, and states are counted down to −12 eV, or −17 for Rb 4p, U 6d and Cl 3p. A shell may have gaps between its marks, so its centre is a mean and needn't be a level. Weight in a distant band can pull a mark far out, and the centre too.", "The U lowers the filled states of the shell that it acts on and raises the empty ones, so these figures depend on its size.", "In reality the 5f states of U are much changed by spin–orbit coupling and by correlation, which are left out, so their figures are only a rough guide.", "The shares of the highest filled and the lowest empty state are means over any states that are degenerate with them. Those within 0.3 eV can differ, since a flatter band nearby can outweigh that state.", "The rest of the states lies in shells that aren't named, such as most elements' outer s, or in no orbital, as between the atoms. Most metals' empty p shells aren't projected on, so their neighbours' counts and shares take in part of that weight.", "The d shell of U is wide enough to take in part of the neighbours' states, so its weight in the filled states can be too high.", "These states are calculated without spin–orbit coupling, which would split Rb 4p.", "The remaining notes are on the crystal's structure and ground state.", "The ground state's moments on uranium are the spins alone, without the orbital moments that spin–orbit coupling brings. The real moments on uranium, and their order, may be quite different, or they may vanish.", "In our tests on UO₂, CeO₂ and CeF₃, the gap in r²SCAN+U was about 1 to 3 eV too narrow (against the measured gaps in Chen and Kaltsoyannis, J. Phys. Chem. C 126, 11426, 2022; Lukens et al., Chemical Science, 2023; and Itoh et al., Journal of Luminescence, 2009).", "With spin–orbit coupling a gap in r²SCAN+U is usually too narrow, so it needn't be nearer the real one than the gap without.", "r²SCAN+U can choose the wrong magnetic order, or give one to a crystal that really has none."], "caution": "The crystal's structure or ground state is in some doubt; see the notes after the results.", "values": {"filled_shells": {"Rb 4p": {"electrons_per_atom": 6.0, "centre_eV": -9.78, "lower_mark_eV": -9.8, "upper_mark_eV": -9.7}, "U 6d": {"electrons_per_atom": 2.2, "centre_eV": null, "lower_mark_eV": null, "upper_mark_eV": -2.8}, "U 5f": {"electrons_per_atom": 2.8, "centre_eV": -0.79, "lower_mark_eV": -2.4, "upper_mark_eV": 0.0}, "Cl 3p": {"electrons_per_atom": 5.4, "centre_eV": -2.42, "lower_mark_eV": -3.4, "upper_mark_eV": -1.7}}, "shares_within_0.3_eV_of_the_valence_band_top_percent": {"U 5f": 86, "Cl 3p": 13, "the rest": 1}, "shares_within_0.3_eV_of_the_conduction_band_bottom_percent": {"U 5f": 86, "Cl 3p": 12, "the rest": 2}, "shares_of_the_highest_filled_state_percent": {"U 5f": 84, "Cl 3p": 16, "the rest": 1}, "shares_of_the_lowest_empty_state_percent": {"U 5f": 87, "Cl 3p": 11, "the rest": 2}, "other_spins_edge_below_the_valence_band_top_eV": 1.62, "other_spins_edge_above_the_conduction_band_bottom_eV": 0.89, "top_and_bottom_have_opposite_spins": false}, "structure": {"cell": {"a": 7.266, "b": 8.372, "c": 12.274, "beta": 123.25}, "sites": [["Rb", "4e", 0.2778, 0.0839, 0.7403], ["U", "2a", 0, 0, 0], ["Cl", "4e", 0.1597, 0.0261, 0.2494], ["Cl", "4e", 0.2133, 0.7265, 0.0461], ["Cl", "4e", 0.3405, 0.1642, 0.0372]], "relaxed_in": "r²SCAN+U (U = 1 eV on uranium)", "starting_structure": "a calculated one from the Alexandria database"}, "ground_state": {"method": "r²SCAN+U", "program": "dft", "energy_above_hull_meV_per_atom": 0, "magnetic_order": "ferromagnetic", "kind_of_order_is_decided_in_this_method": false}, "notes_on_the_results": {"notes": ["Part of U 6d lies far down, among the s bands, which pull its lower mark down to −14.7 eV, and can pull its centre too, which comes out at −5.30 eV, so neither is given as a value.", "The highest energy at which Rb 4p holds most of the states is −9.71 eV, and the next band begins 6.05 eV above that.", "The remaining notes are on the crystal's structure and ground state.", "The magnetic order is undecided, since the lowest states are too close to rank with confidence. The spins lie 7.3 Å or more apart and hardly couple, so they would be paramagnetic at all but the lowest temperatures.", "The electrons with a U may settle in several states, and this is the lowest that a search found in this cell."]}, "run_times": {"this_property": ["r²SCAN+U single point with density of states (18 atoms, 36 k-points, 336-point k-mesh for the density of states, spin-polarised): 2.5 min on 16 vCPUs (Intel Xeon)."]}}